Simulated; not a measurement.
{"what": "Modifying a surface, as before an etch: added HF, on bare AlN(10-10)", "coverage": "6 HF molecules in the cell, which is 6.5 per nm², or 1 for each (1×1) cell of the unreconstructed face", "series": "The coverage changes, through 1, 2, 3, 4, 6 and 9 in the cell.", "method": "Plane-wave PAW DFT in our DFT code, with a smooth cutoff centred on 570 eV, a Γ-centred 2×2 mesh, a dipole correction, and Gaussian smearing of 0.02 eV, extrapolated to zero. Slabs and gases were relaxed in r²SCAN+rVV10. RPBE, rev-vdW-DF2 and HSE06 are single points on the r²SCAN+rVV10 structures and lattice, and of those only rev-vdW-DF2 has dispersion. The cell keeps the untreated lattice, so a modified layer can be strained. Energies have no zero-point, thermal or spin–orbit terms, and none is a barrier. Each slab's energy had a search for lower electronic states, spin-polarised ones included (a lighter one in HSE06). Each gas is the lowest of a few shapes, in each functional's own lowest spin, which needn't be the measured ground state.", "starting_surface": "Al₄₈N₄₈, over 92.6 Å². The slab was cut from the bulk crystal, with 4 bilayers and a bare, relaxed back. The lowest 2 are held.", "search": "Basin hopping with short anneals, on the learned potentials PET-MAD-XS and PET-MAD-S (1.6), which have no spin, tried 19,863 structures, with the added atoms on the surface, in its bonds and beneath it. The lowest structures on like materials, from other starting surfaces, at a lower coverage (repeated at other sites), at a neighbouring coverage (after a further search) and with other added elements were also tried here, first on a learned potential. The surface's own atoms could move, but none was added or lost. A structure didn't count if a molecule had come off (but for a hydride that hydrogen bonds hold), if two like added atoms had bonded, if one lay among the held atoms, or if it stood over 6 Å above the starting top. DFT calculated 16 of them and relaxed 2, with PET-MAD-S choosing the optimiser's steps. The lowest in this cell needn't be the real surface's form, nor one that it can reach.", "known_errors": "This surface's values haven't been checked against measurements. On elemental metals, r²SCAN+rVV10 overbound 14 measured adatoms by a mean 12% of their bonds (0.41 eV), and RPBE erred by 5%. Against nine measured enthalpies of reactions among main-group gases, the bare electronic energies were off by a mean 2% (0.16 eV) in r²SCAN+rVV10, 8% in RPBE, 5% in rev-vdW-DF2 and 2% in HSE06. Against four of tungsten's fluorides, which also lack spin–orbit coupling, r²SCAN+rVV10 overbound by a mean 7% (0.9 eV). Removal energies haven't been checked against measurements, and aren't etch rates. They can jump by several eV between coverages, with how well the hole heals. Of about 1,600 whose remaining atoms another calculation also reached, a fifth were over 10% lower with the rest in its lowest known form. RPBE's removal energies can be far below the others'. In one test each on Si, TiN and HfO₂, relaxing the slabs in RPBE at its own volume raised them by 1, 5 and 19% (up to 0.65 eV), which closed under a fifth of that difference. A second search, twice as hard and from another seed, ended over 0.05 eV a cell above or below the first in 3 of 78 plain overlayers, and in 33 of 76 rebuilt layers. Those 33 differed by a median 3% of the mean reaction energy (0.04 eV), and four by over 10%. On the same structures and one k-point, VASP differed from our DFT code by a mean 0.7% in both 173 reaction energies (0.01 eV) and 100 removal energies (0.03 eV).", "lowest_structure_in_r²SCAN+rVV10": "The added atoms lie on the surface, and break none of its back bonds. Still whole: 0 of the 6 HF.", "reaction_energies_eV (negative is downhill)": [{"reaction": "HF(g) → HF(surface, split or whole)", "mean_from_the_starting_surface": {"r²SCAN+rVV10": -3.69, "RPBE": -3.09, "rev-vdW-DF2": -3.42, "HSE06": -3.44}, "methods_on_its_sign": "they agree", "mean_from_4_to_6_in_the_cell": {"r²SCAN+rVV10": -3.44, "RPBE": -2.81, "rev-vdW-DF2": -3.18, "HSE06": -3.17}}], "taking_off_an_atom": {"about": "The energy to take one atom of the surface into the gas, alone or with ligands from within 5 Å. PET-MAD-S ranked up to 12 unlike atoms that have enough within that reach, mostly with only their own and the nearest others, and DFT relaxed what the easiest of those left behind. That had no further search, so each value is an upper bound on its reaction's energy in this cell. A lone atom was taken from a modified site. Bonds and moves are net changes, since a like atom can drop into the hole. Only these products were tried.", "from_this_surface": [{"leaves_as": "AlF₃(g)", "its_unpaired_electrons_in_r²SCAN+rVV10": 0, "energy_eV": {"r²SCAN+rVV10": 7.86, "RPBE": 6.2, "rev-vdW-DF2": 7.23, "HSE06": 7.2}, "methods_on_the_sign": "they agree", "bonds_cut": {"Al–N": 3, "Al–F": 2}, "its_ligands": "It had 1 of its 3 ligands, and took 2 from other atoms.", "atoms_tried": 2, "largest_move_of_the_rest_Å": 0.57}, {"leaves_as": "NH₃(g)", "its_unpaired_electrons_in_r²SCAN+rVV10": 0, "energy_eV": {"r²SCAN+rVV10": 6.52, "RPBE": 5.48, "rev-vdW-DF2": 6.13, "HSE06": 6.25}, "methods_on_the_sign": "they agree", "bonds_cut": {"Al–N": 3, "N–H": 2}, "net_bonds_gained_by_the_rest": {"Al–F": 2}, "its_ligands": "It had 1 of its 3 ligands, and took 2 from other atoms.", "atoms_tried": 2, "largest_move_of_the_rest_Å": 2.95}]}, "the_modified_layer": {"about": "All in r²SCAN+rVV10, as means over each group. For the surface's own atoms, two numbers are the values before and after the modification. Bonds are judged by distance. A back bond joins two of the starting surface's atoms, other than H and terminal groups, and counts as broken once it's 25% longer or another atom has gone into it. ICOHP (more negative for a stronger covalent bond, and not a bond energy) and the bond order ICOBI come from our DFT code's own, still provisional projection, and compare only between bonds of the same elements. Bader's charges are left out where their basins are in doubt. Löwdin's depend on the projection, and show only trends.", "added_atoms": [{"atoms": "6 F, bonded to 1 Al", "height_over_those_Å": 1.55, "Bader_charge_e": -0.88, "Löwdin_charge_e": -0.53, "F–Al": {"length_Å": 1.663, "ICOHP_eV": -7.7, "ICOBI": 0.62}}, {"atoms": "6 H, bonded to 1 N", "height_over_those_Å": 0.96, "Bader_charge_e": 0.43, "Löwdin_charge_e": 0.34, "H–N": {"length_Å": 1.027, "ICOHP_eV": -8.63, "ICOBI": 0.83}}], "lowest_and_highest_added_atom_over_the_starting_top_Å": [0.97, 1.6], "mean_distance_to_the_nearest_like_added_atom_Å": {"F": 3.1, "H": 3.1}, "the_surface's_atoms": [{"atoms": "6 Al, bonded to 1 F of the added atoms", "rise_Å": 0.25, "Bader_charge_e": [2.43, 2.53], "change_of_Löwdin_charge_e": 0.1, "back_bonds_an_atom": {"before": 3.0, "kept": 3.0}, "kept_back_bonds": {"to": "N", "length_Å": [1.81, 1.889], "ICOHP_eV": [-6.41, -5.44], "ICOBI": [0.776, 0.576]}}, {"atoms": "6 N, bonded to 1 H of the added atoms", "rise_Å": 0.01, "Bader_charge_e": [-2.42, -2.09], "change_of_Löwdin_charge_e": 0.08, "back_bonds_an_atom": {"before": 3.0, "kept": 3.0}, "kept_back_bonds": {"to": "Al", "length_Å": [1.804, 1.886], "ICOHP_eV": [-6.81, -5.56], "ICOBI": [0.797, 0.586]}}], "broken_back_bonds_in_the_cell": 0}, "levels_eV": {"about": "The edges are the highest filled and lowest empty levels on the mesh, from the vacuum over the top face. The whole slab's are often states of its untreated back, so the upper half's take only levels with a third or more of their weight above about the starting slab's middle, and can jump by 1 eV or more as a level crosses that share. They are a thin slab's, which may be surface states, and aren't the bulk's ionisation energy or electron affinity.", "edges": {"r²SCAN+rVV10": {"before": {"whole_slab": [-5.83, -2.68], "upper_half": [-5.83, -2.68]}, "after": {"whole_slab": [-8.07, -4.8], "upper_half": [-8.55, -3.0]}}, "HSE06": {"before": {"whole_slab": [-6.3, -2.43], "upper_half": [-6.3, -2.43]}, "after": {"whole_slab": [-8.73, -4.72], "upper_half": [-9.19, -2.88]}}}, "rise_of_the_vacuum_level_over_the_held_atoms'_potential": {"r²SCAN+rVV10": 2.24, "RPBE": 2.23, "rev-vdW-DF2": 2.11, "HSE06": 2.42}}, "other_structures": {"others_that_r²SCAN+rVV10_relaxed_to_within_0.01_to_0.2_eV_a_cell": 0, "some_with_other_sites_or_bonds (which needn't be the next lowest)": [{"r²SCAN+rVV10_energy_above_this_one_eV_a_cell": 1.28, "added_atoms": "6 F bonded to 1 Al; 6 H bonded to 1 N. Broken bonds of the surface's own: 2. New ones: 2."}]}, "structure": {"about": "Relaxed in r²SCAN+rVV10, in Cartesian Å, and without its 48 deepest atoms.", "cell": [[10.556, 0.0, 0.0], [-4.685, 8.773, 0.0], [0.0, 0.0, 28.0]], "added": ["F 3.23 3.85 12.46", "F 0.88 8.23 12.46", "F -1.86 6.77 12.46", "F 8.31 0.92 12.46", "F 5.96 5.31 12.46", "F 0.49 2.38 12.46", "H 6.96 3.44 11.83", "H 4.22 1.98 11.83", "H -0.86 4.90 11.83", "H 1.88 6.36 11.83", "H 1.48 0.52 11.83", "H 4.62 7.83 11.83"], "others": ["Al -2.14 7.30 10.91", "Al 0.60 8.76 10.91", "Al 2.94 4.38 10.91", "Al 5.68 5.84 10.91", "Al 0.20 2.91 10.91", "Al 8.02 1.45 10.91", "N 7.13 3.12 10.87", "N -0.69 4.58 10.87", "N 4.39 1.66 10.87", "N 1.66 0.20 10.87", "N 2.05 6.04 10.87", "N 4.79 7.51 10.87", "Al -2.36 4.42 10.02", "Al 5.46 2.95 10.02", "Al -0.02 0.03 10.02", "Al 0.38 5.88 10.02", "Al 2.72 1.49 10.02", "Al 3.12 7.34 10.02", "N 4.58 4.61 10.00", "N -3.24 6.07 10.00", "N -0.90 1.68 10.00", "N -0.50 7.53 10.00", "N 1.84 3.15 10.00", "N 6.92 0.22 10.00", "N -2.07 3.88 8.23", "N 5.75 2.42 8.23", "N 0.67 5.34 8.23", "N 3.01 0.95 8.23", "N -4.41 8.26 8.23", "N 3.41 6.80 8.23", "Al -3.52 6.59 8.21", "Al 4.30 5.13 8.21", "Al -1.17 2.20 8.21", "Al -0.78 8.05 8.21", "Al 1.56 3.66 8.21", "Al 6.64 0.74 8.21", "Al 6.84 3.67 7.33", "Al -0.98 5.13 7.33", "Al 4.10 2.21 7.33", "Al 1.76 6.59 7.33", "Al 4.50 8.06 7.33", "Al 1.36 0.75 7.33", "N 5.94 5.34 7.32", "N 8.29 0.95 7.32", "N 3.21 3.88 7.32", "N -1.87 6.80 7.32", "N 0.47 2.42 7.32", "N 0.86 8.27 7.32"]}, "beyond_DFT": {"method": "The RPA is exact exchange and the random-phase approximation's correlation on PBEsol's orbitals, in our DFT code, as single points without spin on the r²SCAN+rVV10 structures, and rSE adds renormalised single excitations. The slabs have one shifted k-point, or 2×2 where that needed a large correction, and 10 Å or more of vacuum, and the response a cutoff of 200 eV, with our DFT code's own corrections for the mesh and that cutoff. A 2×2 mesh moved three such energies by at most 2%, and six with large corrections by 1 to 22% (about 0.02 eV at most). 400 eV moved three on Si(100) by about 1%. These values haven't been checked against measurements.", "k_mesh": "1×1", "reaction": "HF(g) → HF(surface, split or whole)", "mean_from_the_starting_surface_eV": {"RPA": -3.48, "RPA+rSE": -3.56}}, "run_times": ["r²SCAN+rVV10 relaxation of the starting surface in our DFT code, with other functionals' single points (96 atoms): 544 s on 16 vCPUs (Intel Xeon).", "r²SCAN+rVV10 relaxations of a gas in our DFT code, with other functionals' single points, 3 runs (2 to 4 atoms): 56 to 1,851 s each on 8 vCPUs (AMD EPYC).", "relaxations with the treatment undone, on the learned potential PET-MAD-S (1.6): 29 s on 16 vCPUs (Intel Xeon).", "HSE06 single points in our DFT code, from r²SCAN+rVV10's states, 2 runs (96 to 108 atoms): 525 to 1,177 s each on 32 vCPUs (AMD EPYC 9755, Intel Xeon).", "basin hopping on the learned potentials PET-MAD-XS and PET-MAD-S (1.6), 3 runs (108 atoms): 1,910 to 2,709 s each on 16 vCPUs (AMD EPYC).", "r²SCAN+rVV10 relaxations of a coverage's candidates in our DFT code, with other functionals' single points (108 atoms): 537 s on 16 vCPUs (AMD EPYC).", "relaxations with a learned potential, and not DFT, 3 runs (108 atoms): 1 s each on one shared H100.", "r²SCAN+rVV10 relaxations of the surfaces that products leave behind, in our DFT code, with other functionals' single points (104 atoms): 563 s on 16 vCPUs (Intel Xeon).", "the RPA on PBEsol's orbitals, in our DFT code, 2 runs (96 to 108 atoms): 27 to 30 s each on one H100.", "the RPA on PBEsol's orbitals, in our DFT code (2 atoms): 10 s on one H200."]}